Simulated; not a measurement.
{"formula": "SrCa2N2", "space_group": "P-3m1", "property": "lattice thermal conductivity", "of": {"temperature_K": 600}, "method": {"name": "the phonons' Boltzmann equation with three-phonon, four-phonon and isotope scattering, and wave-like tunnelling between branches, on forces from r²SCAN", "program": "The DFT code, phono3py 4.13 and FourPhonon 1.3, with our own scripts for the force constants", "known_error": "In our tests near 300 K, some in PBEsol, crystals that were too anharmonic for this method or had imaginary modes came out at 0.3 to 4 times the measured value."}, "notes": ["The crystal is taken as perfectly ordered, and any mixing of its elements on one kind of site, as in a solid solution, would usually lower the conductivity, and greatly if their masses differ widely.", "Wavevectors q are in the reciprocal axes of the conventional cell.", "The remaining notes are on the crystal's structure and ground state.", "The gap in r²SCAN is typically 20 to 30% too narrow, by our tests."], "caution": "Some of these results are doubtful; see the notes after them.", "structure": {"cell": {"a": 3.973, "c": 6.75}, "sites": [["Sr", "1a", 0, 0, 0], ["Ca", "2d", "1/3", "2/3", 0.3515], ["N", "2d", "1/3", "2/3", 0.7442]], "relaxed_in": "r²SCAN", "starting_structure": "a calculated one from the Alexandria database"}, "values": {"conductivity_W_per_m_K": null}, "ground_state": {"method": "r²SCAN", "program": "dft", "energy_above_hull_meV_per_atom": 37, "magnetic_order": "none"}, "notes_on_the_results": {"notes": ["The conductivity isn't settled, since at 600 K the calculated widths of its phonons are on average 13.5% of their frequencies, and we trust this perturbation theory only up to 8%. Without four-phonon scattering, whose calculated rates are unsure once they are so high, the mean width would be 7.4%. The fitted force constants give no imaginary phonon.", "The solution itself came to 1.71 W/(m K), as a mean over directions. That and the figures below may be far off, and count as no values. In our tests, crystals that were too anharmonic mostly came out at 0.4 to 0.9 times their measured conductivities, but CuI at 4 times. The force constants were fitted to the forces in 114 randomly displaced supercells, with Born charges found by perturbation theory with r²SCAN.", "By direction, the solution came to 1.76 W/(m K) in the plane of a and b, and 1.61 along c.", "The heat capacity is 2.17 MJ/(m³ K). In displacements as large as classical thermal motion's, the cubic forces are 24% of the harmonic ones. The strongest bonds set that figure, which says little of a loosely held atom. Over all the modes, most of which carry little heat, the phonons' widths are on average 13.5% of their frequencies, and would be 7.4% without four-phonon scattering. Four-phonon collisions make 39% of the scattering of those that carry the heat.", "Half of the heat is carried by phonons below 121 cm⁻¹, and nine tenths below 368, in a spectrum that reaches 533. Half is carried by free paths of over 1.1 nm, in modes that hold 7.0% of the heat capacity. Half is carried by phonons that are faster than 3.1 km/s, and half by those that live longer than 0.37 ps. These medians follow whichever modes still carry the heat, so more scattering can raise them.", "By frequency, in steps of 50 cm⁻¹ from zero, the shares of the heat are 27, 20, 8, 9, 12, 8, 4, 2, 3 and 5%, with 1% above 500. By branch, counted from the lowest at each wavevector, the first 6 carry 14, 19, 14, 7, 4 and 4%, and the other 9 together 38%.", "These are the 8 modes with the largest shares of the heat on this mesh of 2,601 wavevectors, each with its number of equivalent wavevectors, its frequency, speed and lifetime, and their joint share: branch 3 at q = (1/17, 0, 0), ×6, 36 cm⁻¹, 6.6 km/s, 7.4 ps, 5.0%; branch 1 at q = (1/17, 0, 0), ×6, 18 cm⁻¹, 4.0 km/s, 9.9 ps, 2.5%; branch 2 at q = (1/17, 1/17, 1/9), ×12, 36 cm⁻¹, 5.1 km/s, 3.8 ps, 2.2%; branch 2 at q = (1/17, 0, 1/9), ×6, 35 cm⁻¹, 4.3 km/s, 7.5 ps, 1.9%; branch 2 at q = (1/17, 0, 0), ×6, 19 cm⁻¹, 4.0 km/s, 7.0 ps, 1.7%; branch 1 at q = (1/17, 0, 1/9), ×6, 22 cm⁻¹, 4.1 km/s, 7.5 ps, 1.7%; branch 2 at q = (1/17, 1/17, 0), ×6, 45 cm⁻¹, 4.4 km/s, 5.8 ps, 1.3%; branch 2 at q = (2/17, 1/17, 0), ×12, 63 cm⁻¹, 4.8 km/s, 2.2 ps, 1.0%. The modes nearest Γ also stand for the longer waves that the mesh misses, so their shares, and those of the lowest frequencies, depend on the mesh. The four-phonon rates are sampled at random, so the lifetime and share of a mode that is scattered mostly that way can be far off.", "It would be 61% higher without four-phonon scattering, the same with one isotope of each element, and the same by relaxation times. Tunnelling between modes gives 30% of it, or 0.51 W/(m K), which is left out of the shares of the heat above. Our own correction for the longest sound waves, which phono3py's mesh samples poorly, gives 5% of the conductivity. In grains of 100 nm, whose walls scatter every phonon, it is 1.62 W/(m K), or 95% as much. That includes 0.51 W/(m K) of tunnelling, which was calculated again with the walls' scattering added to the modes' widths. Of the heat in those grains, tunnelling aside, half is carried below 140 cm⁻¹ and nine tenths below 381, and the lowest three branches carry 43%. With tunnelling, the conductivity within such a grain is 1.66 W/(m K) along a, 1.66 along b and 1.53 along c. Tunnelling isn't calculated again for the mean values without four-phonon scattering and with one isotope of each element, but is held at 0.51 W/(m K).", "By the fitted force constants, the lowest optical mode at Γ is 88 cm⁻¹, moving the atoms mostly perpendicular to c, with 55% of its kinetic energy on Sr, 30% on Ca and 15% on N; and the lowest mode of the waves that double the cell, at L, is 33 cm⁻¹, moving the atoms mostly perpendicular to c, with 70% of its kinetic energy on Sr and 23% on Ca. Under 40 cm⁻¹ the fit can be off by tens of cm⁻¹, and can hide a weak instability. A mode can be low because its atoms are heavy, so these shares needn't show which atom is held most loosely.", "At 600 K its phonons are strongly damped. Heat then also shifts their frequencies, which is left out, and can change the value by a third or more.", "A separate calculation of its harmonic spectrum, by frozen waves, found no imaginary mode at its own wavevectors."]}, "run_times": {"this_property": ["Drawing of randomly displaced supercells: 1 s on 4 vCPUs (AMD EPYC).", "r²SCAN single point, 116 runs: from 4 s (20 atoms, 6 k-points) to 19 s (30 atoms, 2×2×2 k-mesh) on 4 vCPUs (AMD EPYC), summing to 23 min.", "r²SCAN single point, 2 runs (30 atoms, 18 k-points): 8 to 12 s each on 16 vCPUs (AMD EPYC).", "r²SCAN DFPT permittivity and Born charges with their ground state (5 atoms, 196 k-points, further k-points of its own for the field's response): 18 s on 4 vCPUs (AMD EPYC).", "phono3py and FourPhonon, phonon Boltzmann transport with three-phonon scattering and randomly sampled four-phonon processes, after a fit of force constants to given forces (5 atoms, 2,601 three-phonon q-points): 3.7 min on 16 vCPUs (AMD EPYC).", "Together these used 2.6 vCPU-hours."]}}